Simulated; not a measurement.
{"material": "amorphous Si₅₁Al₄₉ oxynitride with 47% N", "family": "silicate glasses and oxynitrides", "design": {"base": "Al", "second": "Si", "second_percent": 51, "third": null, "third_percent": 0, "fourth": null, "fourth_percent": 0, "nitrogen": 47}, "nominal_atomic_percent": {"Al": 20.24, "N": 27.59, "O": 31.11, "Si": 21.07}, "method": "One cell of this glass, which learned potentials quenched from the melt and DFT then relaxed. One cell's values scatter about the glass's. Springs kept the hot anions from pairing. So fast a quench leaves more disorder than a real glass has, and the composition may really crystallise or unmix. VASP then calculated the cells in r²SCAN+rVV10 at one k-point, without spin. A cell counts as relaxed if no force is over 0.15 eV/Å. A learned potential proposes how the ions follow a strain or a field, and directions in which it slides are pinned. That can leave one cell's modulus a fifth too high. The moduli are Voigt's averages, an upper bound. Neighbours are counted within 1.32 times the cation's usual distance to its three nearest anions, and their means are over the cations. The mean bond length averages each kind of bond's median. The formation energy is from the elements' crystals and molecules, whose runs had their own cutoff and k-meshes, with no correction. The electrons' responses are plain r²SCAN's. The spectrum is of independent electrons on a finer mesh, with the empty bands raised by HSE06's shift. Tauc's line is fitted where α is 30,000 to 200,000 per cm, and no gap is given where it ends well below the cells' lowest transitions. The index is at 633 nm, from ε∞ in a finite field, with that spectrum's dispersion.", "check_against_measurements": {"summary": "Against measurements on dense films and bulk glasses of oxides and oxynitrides, this method's mean error, and its root-mean-square error in a change, were: density 1% low and 5% (45 cases); Young's modulus 18% low and 21% (29 cases); index 1% high and 3% (34 cases); dielectric constant κ 3% low and 37% (76 cases); Tauc gap 13% low and 23% (31 cases, and 1 with no value). Over amorphous materials of all sorts, they were 1% high and 2% for 50 bond lengths, and 1% high and 13% for 53 coordination numbers. No formation energy or thermal conductivity was compared.", "properties": {"density": {"bar": "met", "least_change_taken_as_resolved": "12%"}, "Young's modulus": {"bar": "missed, with an error in a change of 21% (23% among films), against a bar of 11% and 64% for predicting no change", "least_change_taken_as_resolved": "26%"}, "refractive index": {"bar": "missed, with an error in a change of 4.1% among films, against a bar of 3.5% and 19% for predicting no change", "least_change_taken_as_resolved": "7%"}, "dielectric constant κ": {"bar": "missed, with an error in a change of 37% (45% among films), against a bar of 15% and 90% for predicting no change", "least_change_taken_as_resolved": "57%"}, "Tauc gap": {"bar": "missed, with an error in a change of 23%, against a bar of 9% and 39% for predicting no change", "least_change_taken_as_resolved": "26%"}, "mean bond length": {"bar": "missed, with an error in a change of 2.7% among films, against a bar of 2% and 22% for predicting no change", "least_change_taken_as_resolved": "4%"}, "mean coordination number": {"bar": "missed, with an error in a change of 13% (15% among films), against a bar of 10% and 69% for predicting no change", "least_change_taken_as_resolved": "17%"}}}, "atoms_in_the_cell": {"Al": 20, "N": 28, "O": 32, "Si": 22}, "density_g_per_cm3": 3.037, "youngs_modulus_gpa": 190.598, "mean_coordination": 4.238, "mean_bond_length_angstrom": 1.776, "formation_energy_ev_per_atom": -2.127, "static_dielectric_constant": 8.699, "refractive_index": 1.834, "tauc_gap_ev": 5.483, "bulk_modulus_gpa": 135.129, "shear_modulus_gpa": 75.34, "electronic_dielectric_constant": 3.291, "hse06_gap_between_levels_at_gamma_ev": 4.866, "failures": [], "structure_from_the_learned_potential": {"cubic_cell_side_angstrom": 10.424, "positions_angstrom": {"Al": [[1.304, 9.065, 1.793], [5.357, 9.204, 4.561], [7.41, 5.784, 10.279], [4.617, 5.282, 0.611], [9.32, 3.756, 9.294], [1.188, 1.807, 2.266], [2.69, 7.488, 4.436], [1.983, 2.661, 10.285], [1.911, 3.609, 7.933], [8.14, 2.52, 6.921], [4.08, 1.471, 8.307], [3.601, 9.024, 9.229], [7.566, 7.835, 6.521], [0.297, 6.685, 3.111], [8.03, 0.027, 4.826], [0.521, 0.174, 4.468], [2.3, 4.237, 2.702], [9.54, 7.893, 0.419], [6.223, 7.947, 1.431], [8.474, 8.204, 3.687]], "N": [[2.406, 5.012, 6.888], [9.631, 9.37, 4.499], [0.95, 7.193, 5.207], [9.88, 2.348, 1.978], [5.154, 5.572, 6.721], [1.19, 9.916, 6.042], [0.009, 0.41, 8.414], [3.047, 9.025, 0.77], [7.24, 1.844, 0.68], [2.716, 5.895, 0.402], [7.854, 5.982, 6.266], [7.694, 7.729, 0.06], [5.607, 0.808, 4.615], [2.049, 7.533, 2.676], [6.766, 3.232, 5.991], [5.454, 9.325, 2.596], [6.292, 5.346, 4.132], [5.401, 9.21, 10.225], [4.824, 1.081, 1.648], [7.109, 8.81, 5.017], [0.613, 5.018, 2.052], [6.407, 7.877, 7.932], [1.478, 2.223, 6.767], [0.814, 3.958, 9.574], [9.241, 8.587, 7.081], [2.889, 0.068, 8.35], [7.735, 10.172, 8.898], [7.732, 0.603, 3.024]], "O": [[0.473, 4.431, 5.209], [5.631, 1.432, 9.058], [3.801, 7.465, 8.446], [0.513, 9.043, 0.061], [8.838, 4.34, 0.484], [5.028, 3.602, 0.292], [4.452, 3.64, 4.858], [0.001, 6.023, 7.344], [8.398, 0.795, 6.485], [4.385, 1.978, 6.716], [5.958, 3.012, 2.734], [8.337, 5.273, 8.824], [10.418, 6.509, 10.293], [8.445, 4.345, 3.008], [5.65, 5.857, 9.543], [4.707, 6.968, 1.458], [9.049, 6.493, 3.804], [2.347, 2.937, 1.501], [9.995, 8.124, 2.149], [4.017, 4.704, 2.457], [1.297, 0.122, 2.845], [3.165, 5.772, 4.567], [8.153, 2.375, 8.744], [3.106, 2.807, 8.985], [7.281, 7.41, 2.691], [9.257, 0.239, 0.641], [3.914, 8.476, 5.036], [1.283, 1.108, 0.318], [10.242, 1.76, 4.719], [6.731, 5.456, 1.482], [1.862, 2.855, 3.838], [9.352, 3.764, 7.247]], "Si": [[0.917, 2.829, 5.248], [1.081, 5.4, 0.253], [8.955, 5.375, 7.317], [0.141, 0.162, 10.084], [5.982, 0.582, 2.945], [3.763, 5.055, 5.904], [8.994, 10.141, 7.726], [5.697, 2.475, 1.164], [5.215, 4.261, 3.446], [5.391, 2.242, 5.548], [6.57, 4.995, 5.809], [3.103, 7.312, 1.314], [4.573, 9.869, 1.175], [9.557, 3.99, 1.927], [5.189, 6.692, 8.131], [6.822, 8.761, 9.325], [1.517, 0.514, 7.369], [7.567, 5.751, 3.01], [0.061, 8.627, 5.863], [1.023, 5.706, 6.114], [7.147, 1.275, 9.494], [8.543, 1.304, 1.693]]}}, "structure_relaxed_by_dft": {"cubic_cell_side_angstrom": 10.408, "positions_angstrom": {"Al": [[1.296, 9.053, 1.792], [5.351, 9.181, 4.555], [7.393, 5.773, 10.261], [4.613, 5.274, 0.609], [9.307, 3.756, 9.277], [1.199, 1.801, 2.263], [2.681, 7.465, 4.418], [1.989, 2.659, 10.279], [1.905, 3.613, 7.932], [8.145, 2.518, 6.894], [4.079, 1.48, 8.298], [3.596, 9.008, 9.223], [7.552, 7.827, 6.499], [0.295, 6.67, 3.113], [8.03, 0.02, 4.812], [0.53, 0.176, 4.469], [2.303, 4.235, 2.732], [9.521, 7.89, 0.419], [6.208, 7.938, 1.418], [8.469, 8.193, 3.668]], "N": [[2.402, 5.007, 6.882], [9.625, 9.351, 4.49], [0.942, 7.179, 5.189], [9.87, 2.341, 1.983], [5.138, 5.563, 6.703], [1.192, 9.896, 6.044], [0.011, 0.405, 8.402], [3.036, 9.014, 0.771], [7.236, 1.847, 0.674], [2.713, 5.885, 0.388], [7.845, 5.978, 6.249], [7.682, 7.719, 0.052], [5.565, 0.797, 4.607], [2.04, 7.515, 2.662], [6.76, 3.227, 5.965], [5.44, 9.307, 2.597], [6.272, 5.354, 4.124], [5.391, 9.173, 10.217], [4.822, 1.08, 1.636], [7.107, 8.791, 4.994], [0.615, 5.009, 2.055], [6.388, 7.869, 7.908], [1.477, 2.221, 6.773], [0.813, 3.957, 9.564], [9.222, 8.57, 7.07], [2.894, 0.073, 8.345], [7.72, 10.157, 8.884], [7.716, 0.608, 3.024]], "O": [[0.468, 4.424, 5.204], [5.619, 1.421, 9.057], [3.782, 7.452, 8.431], [0.516, 9.027, 0.06], [8.823, 4.335, 0.489], [5.022, 3.602, 0.276], [4.447, 3.638, 4.846], [0.006, 6.027, 7.34], [8.382, 0.788, 6.473], [4.383, 1.999, 6.713], [5.948, 3.006, 2.724], [8.324, 5.275, 8.811], [10.403, 6.505, 10.287], [8.42, 4.331, 3.009], [5.64, 5.85, 9.521], [4.697, 6.955, 1.449], [9.035, 6.476, 3.798], [2.343, 2.949, 1.511], [9.971, 8.114, 2.151], [4.013, 4.698, 2.442], [1.301, 0.122, 2.848], [3.123, 5.732, 4.541], [8.154, 2.371, 8.719], [3.101, 2.806, 8.974], [7.281, 7.403, 2.665], [9.246, 0.235, 0.647], [3.919, 8.425, 5.035], [1.289, 1.108, 0.327], [10.22, 1.753, 4.728], [6.71, 5.445, 1.474], [1.862, 2.841, 3.846], [9.345, 3.766, 7.236]], "Si": [[0.916, 2.821, 5.255], [1.079, 5.39, 0.253], [8.943, 5.379, 7.303], [0.146, 0.162, 10.069], [5.965, 0.583, 2.946], [3.749, 5.035, 5.886], [8.982, 10.126, 7.714], [5.689, 2.473, 1.149], [5.211, 4.26, 3.431], [5.384, 2.234, 5.533], [6.561, 4.988, 5.798], [3.095, 7.299, 1.301], [4.559, 9.85, 1.181], [9.544, 3.979, 1.936], [5.173, 6.678, 8.109], [6.808, 8.743, 9.305], [1.525, 0.515, 7.363], [7.552, 5.746, 3.007], [0.059, 8.612, 5.855], [1.024, 5.701, 6.106], [7.144, 1.277, 9.476], [8.529, 1.308, 1.696]]}}, "run_times": ["melt and quench on the learned potential PET-MAD-S 1.6 (with VASP's single points, to correct its pressure), 6 runs (99 to 104 atoms): 5,234 to 5,601 s each on 4 vCPUs (Intel Xeon).", "r²SCAN+rVV10 relaxation in VASP, 6 runs (99 to 104 atoms): 271 to 481 s each on 16 vCPUs (AMD EPYC).", "r²SCAN response to a field in VASP, 4 runs (99 to 104 atoms): 758 to 965 s each on 16 vCPUs (AMD EPYC).", "r²SCAN+rVV10 force constants in VASP, 4 runs (99 to 104 atoms): 463 to 754 s each on 16 vCPUs (AMD EPYC, Intel Xeon).", "r²SCAN+rVV10 elastic constants in VASP, 6 runs (99 to 104 atoms): 700 to 1,622 s each on 16 vCPUs (AMD EPYC).", "HSE06 levels in VASP, 4 runs (99 to 104 atoms): 129 to 225 s each on 16 vCPUs (AMD EPYC).", "r²SCAN optical spectrum in VASP, 4 runs (99 to 104 atoms): 483 to 590 s each on 16 vCPUs (AMD EPYC)."]}